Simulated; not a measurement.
{"formula": "GaCr2Te4", "space_group": "Fd-3m", "property": "magnetic ground state among collinear orders", "method": {"name": "r²SCAN+rVV10", "program": "dft", "known_error": "On metals of V to Ni other than oxides and halides in our tests, it told rightly whether a magnet has a net moment or is an antiferromagnet in 82 of 96, made strong magnets' net moments 14% too large on average, and gave moments to 13 of 22 that have no magnetic order. Its competing phases and elements may have used any of our builds. Put on one zero, their energies agreed within 0.13 meV per atom in nine of ten, but about one magnetic run in fifty ended in another state."}, "notes": ["The moments are spins alone, and a site's is that within a sphere whose radius is about 0.4 of its atom's shortest bond.", "The values with spin–orbit coupling rest on a further run, with no atom moved and the spins started along c. All the others leave it out.", "The polarisation is averaged over about 0.1 eV.", "Moments that are too large can reverse the polarisation's sign, as they do in iron.", "In our tests, without rVV10, r²SCAN made most magnetic metals' net moments too large, a few by over half. A weak moment can be several times too large, and even a large one may not be real."], "caution": "Some of these results are doubtful; see the notes after them.", "structure": {"origin_choice": 2, "cell": {"a": 11.475}, "sites": [["Ga", "8a", 0.125, 0.125, 0.125], ["Cr", "16d", 0.5, 0.5, 0.5], ["Te", "32e", 0.2599, 0.2599, 0.2599]], "relaxed_in": "r²SCAN+rVV10", "starting_structure": "a calculated one from the Alexandria database"}, "values": {"magnetic_order": "ferromagnetic", "kind_of_order_is_decided_in_this_method": true, "net_moment_μB_per_formula_unit": 6.7, "magnetisation_T": 0.41, "site_moments_μB": {"Ga": 0.05, "Cr": 3.37, "Te": -0.11}, "spin_polarisation_at_fermi_level_percent": 68, "with_spin_orbit": {"sizes_of_spin_moments_μB": {"Cr": 3.38}, "net_spin_moment_μB_per_formula_unit": 6.76}, "without_it_on_the_same_k_points": {"sizes_of_spin_moments_μB": {"Cr": 3.38}, "net_spin_moment_μB_per_formula_unit": 6.75}, "list_of_orders": [{"order": "parallel spins", "energy_meV_per_magnetic_atom": 0}, {"order": "spins opposed in 1/4 of the Cr–Cr pairs at 4.06 Å and half at 7.03 Å", "energy_meV_per_magnetic_atom": 64}, {"order": "spins opposed in 1/3 of the Cr–Cr pairs at 4.06 Å and 2/3 at 7.03 Å", "energy_meV_per_magnetic_atom": 75}, {"order": "spins opposed in 2/3 of the Cr–Cr pairs at 4.06 Å and 2/3 at 7.03 Å", "energy_meV_per_magnetic_atom": 102}]}, "ground_state": {"method": "r²SCAN+rVV10", "program": "dft", "energy_above_hull_meV_per_atom": 31}, "notes_on_the_results": {"notes": ["By their coarse meshes of k-points, the list's energies can be several meV off.", "This is the lowest state found from five collinear starts. The list's distances and energies, per Cr, are from rougher runs with fewer k-points, on the structure relaxed from parallel spins. With the two compared states relaxed and with the full k-points, the best other state lies 60 meV per Cr higher. The list leaves out further states, from +136 up."]}}